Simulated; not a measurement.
{"formula": "CsCdNpTe3", "space_group": "Cmcm", "property": "band gap", "method": {"name": "HSE06, without phonons or spin–orbit coupling", "program": "dft", "known_error": "We have no test on such magnets, and in our tests on four magnetic dioxides of actinides HSE06 missed the measured gap by 0.3 eV on average."}, "notes": ["The least direct gap is taken within one spin.", "Spin–orbit coupling, which is left out, splits a partly filled f shell, and may change this gap markedly.", "Coordinates of k are in the reciprocal axes of the conventional cell.", "The remaining notes are on the crystal's structure and ground state.", "A partly filled 5f shell has several states in r²SCAN, and a calculation can end in one that is up to 0.1 eV per atom above the lowest, with another gap and another ranking of the magnetic orders.", "The ground state's moments on neptunium are the spins alone, without the orbital moments that spin–orbit coupling brings. The real moments on neptunium, and their order, may be quite different, or they may vanish.", "r²SCAN+rVV10 can choose the wrong magnetic order, or give one to a crystal that really has none."], "caution": "The crystal's structure or ground state is in some doubt; see the notes after the results.", "structure": {"cell": {"a": 4.597, "b": 16.638, "c": 11.987}, "sites": [["Cs", "4c", 0, 0.2526, 0.25], ["Cd", "4c", 0, 0.5403, 0.25], ["Np", "4a", 0, 0, 0], ["Te", "4c", 0, 0.9351, 0.25], ["Te", "8f", 0, 0.3728, 0.5503]], "relaxed_in": "r²SCAN+rVV10", "starting_structure": "a calculated one from the Open Quantum Materials Database"}, "values": {"band_gap_eV": 1.73, "gap_type": "indirect", "valence_top_at": "Γ", "conduction_bottom_at": "zone-boundary point k = (0, 1, 0)", "least_direct_gap_eV": 1.82, "least_direct_gap_at": "Γ", "band_gap_with_spin_orbit_eV": null}, "ground_state": {"method": "r²SCAN+rVV10", "program": "dft", "energy_above_hull_meV_per_atom": 0, "band_gap_eV": 1.07, "band_gap_with_spin_orbit_eV": 0.86, "magnetic_order": "ferromagnetic", "kind_of_order_is_decided_in_this_method": false}, "notes_on_the_results": {"notes": ["Both edges belong to the majority spin.", "HSE06 with spin–orbit coupling isn't set up here for magnets. The change that the coupling makes in r²SCAN+rVV10 would leave a gap of 1.52 eV, but what it does to this partly filled shell there needn't hold in HSE06.", "The remaining notes are on the crystal's structure and ground state.", "The magnetic order is undecided, since the lowest states are too close to rank with confidence.", "The gap depends on the order: in r²SCAN+rVV10 and on the same k-points, another state, with opposed spins and no net moment, has a gap that is 0.08 eV wider."]}, "run_times": {"this_property": ["HSE06 single point with band energies, 2 runs (12 atoms, 20 k-points, bands at 8 k-points, spin-polarised): 12 to 19 min each on 16 vCPUs (Intel Xeon).", "PBEsol+U single point, 2 runs (12 atoms, 10 k-points, spin-polarised): 27 s to 5.8 min each on 4 vCPUs (Intel Xeon).", "PBEsol+U search for the lowest filling of the orbitals (12 atoms, 10 k-points, spin-polarised, light settings): 10 min on 4 vCPUs (Intel Xeon).", "Together these used 9.4 vCPU-hours."]}}